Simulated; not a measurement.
{"formula": "CuNbO3", "space_group": "C2/m", "property": "orbital make-up of the electronic states", "method": {"name": "r²SCAN, with Löwdin's projections of the states", "program": "our DFT code", "known_error": "In our tests on 61 crystals, our DFT code and VASP agreed within 0.05 eV on a centre and 1 point on a share nine times in ten, but another choice of orbitals often changes a share by 10 to 60% of itself, and typically moves a centre by 0.1 eV, or by 0.3 for an early metal's d and 0.7 for a metal's p."}, "notes": ["Our DFT code projects the states on free atoms' orbitals, made orthogonal by Löwdin's method, and our own script averages over energy, so counts and shares are approximate.", "A shell's centre is the mean energy of the middle 80% of its filled states, over all its element's atoms, and its marks are the means around their 10% and 90% points. Its count includes its share of the bonds, so a formally empty shell has one too.", "What a shell has below the lowest energy that is counted, as in the 2s bands of N, O and F, is left out, so its count can be short.", "Energies are from the valence-band top, and states are counted down to −12 eV. A shell may have gaps between its marks, so its centre is a mean and needn't be a level. Weight in a distant band can pull a mark far out, and the centre too.", "The shares of the highest filled and the lowest empty state are means over any states that are degenerate with them. Those within 0.3 eV can differ, since a flatter band nearby can outweigh that state.", "The rest of the states lies in shells that aren't named, such as most elements' outer s, or in no orbital, as between the atoms. Most metals' empty p shells aren't projected on, so their neighbours' counts and shares take in part of that weight.", "The remaining notes are on the crystal's structure and ground state.", "r²SCAN binds monovalent Cu in oxides too weakly against divalent Cu and the metal, by about 0.1 eV for each Cu atom in our test against measurement. So it makes Cu₂O unstable against CuO and Cu, though the real one is stable.", "r²SCAN puts Cu's and Ag's filled d levels too high, so such a compound's gap is typically 0.8 to 1.5 eV too narrow, and can close."], "structure": {"cell": {"a": 9.544, "b": 8.55, "c": 6.745, "beta": 90.47}, "sites": [["Cu", "4g", 0, 0.1536, 0], ["Cu", "4i", 0.2185, 0, 0.2057], ["Nb", "4h", 0, 0.2014, 0.5], ["Nb", "4i", 0.252, 0, 0.7297], ["O", "4i", 0.1287, 0, 0.4435], ["O", "4i", 0.3161, 0, 0.9803], ["O", "8j", 0.0956, 0.1635, 0.761], ["O", "8j", 0.131, 0.3381, 0.3913]], "relaxed_in": "r²SCAN", "starting_structure": "a measured one from the Crystallography Open Database"}, "values": {"filled_shells": {"Cu 3d": {"electrons_per_atom": 9.6, "centre_eV": -1.23, "lower_mark_eV": -3.3, "upper_mark_eV": -0.5}, "Nb 4d": {"electrons_per_atom": 2.5, "centre_eV": -5.58, "lower_mark_eV": -7.0, "upper_mark_eV": -2.6}, "O 2p": {"electrons_per_atom": 4.9, "centre_eV": -4.5, "lower_mark_eV": -6.7, "upper_mark_eV": -2.5}}, "shares_within_0.3_eV_of_the_valence_band_top_percent": {"Cu 3d": 72, "O 2p": 13, "Nb 4d": 4, "the rest": 11}, "shares_within_0.3_eV_of_the_conduction_band_bottom_percent": {"Nb 4d": 84, "O 2p": 10, "Cu 3d": 2, "the rest": 4}, "shares_of_the_highest_filled_state_percent": {"Cu 3d": 72, "O 2p": 13, "Nb 4d": 2, "the rest": 12}, "shares_of_the_lowest_empty_state_percent": {"Nb 4d": 85, "O 2p": 5, "Cu 3d": 3, "the rest": 7}}, "ground_state": {"method": "r²SCAN", "program": "our DFT code", "energy_above_hull_meV_per_atom": 32, "magnetic_order": "none"}, "run_times": {"this_property": ["Our DFT code, r²SCAN single point with density of states (20 atoms, 4×4×4 k-mesh, 9×9×9 k-mesh for the density of states): 37 s on 16 vCPUs (AMD EPYC)."]}}